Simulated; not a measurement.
{"formula": "Cr3GaC", "space_group": "Pm-3m", "property": "surface energy and work function", "of": {"face": "(1 1 0)", "terminations": ["CrGaC, with 2 Cr at 1.40 Å beneath it as cut", "2 Cr, with CrGaC at 1.40 Å beneath it as cut"]}, "method": {"name": "r²SCAN on a slab", "program": "dft", "known_error": "In our r²SCAN tests on four faces of Fe and Ni, work functions were 0.25 to 1.0 eV too low, and Fe's mean surface energy matched measurement; other magnets' are untested."}, "notes": ["The slab was started in the crystal's magnetic order, and no other was tried at the face.", "The surface stress is rough: in our test on one face of a metal, it went from 0.8 to 1.9 N/m with the mesh and the thickness.", "The moments are sizes, for each element's outermost atoms, however deep those lie. Each is within a sphere whose radius is about 0.4 of its atom's shortest bond, so a change in that bond at the face changes the value by that alone.", "The cut breaks 27.2 Cr–Cr (2.79 Å), 27.2 Cr–Ga (2.79 Å) and 9.1 Cr–C (1.98 Å) bonds per nm², for the two new faces together.", "The slab's two sides differ, so its energy and stress are their means, and any pair of numbers is in the order of the terminations.", "The slab is bare and stoichiometric. A learned potential (PET-OMat) chose its cut and starting positions, from which r²SCAN relaxed it, with its middle held. A reconstruction may have been missed, and no other thickness was tried.", "The remaining notes are on the crystal's structure and ground state.", "r²SCAN puts the magnetic metals Cr, Fe and Co too low in energy beside many of their compounds, so one that has been made can seem unstable, most of all where that element is among its competing phases.", "r²SCAN can give a metal moments that are too large, or that the real one lacks, and can choose the wrong order."], "values": {"mean_surface_energy_J_per_m2": 2.22, "work_function_eV": [4.63, 3.96], "mean_tensile_surface_stress_averaged_over_directions_N_per_m": 0.1, "outer_atoms_move_out_from_slab_middle_A": [{"Cr": 0.04, "Ga": -0.23, "C": -0.03}, {"Cr": 0.06}], "moment_within_spheres_of_topmost_atoms_μB": [{"Cr": 2.57}, {"Cr": 3.06}], "their_moment_within_spheres_in_the_crystal_μB": [{"Cr": 2.11}, {"Cr": 2.11}]}, "structure": {"cell": {"a": 3.952}, "sites": [["Cr", "3c", 0, 0.5, 0.5], ["Ga", "1a", 0, 0, 0], ["C", "1b", 0.5, 0.5, 0.5]], "relaxed_in": "r²SCAN", "starting_structure": "a calculated one from the Alexandria database", "slab": {"atoms": 20, "thickness_A": 11.2, "surface_cell": {"a": 3.95, "b": 5.59, "gamma": 90.0}}}, "ground_state": {"method": "r²SCAN", "program": "dft", "energy_above_hull_meV_per_atom": 81, "magnetic_order": "ferromagnetic"}, "notes_on_the_results": {"notes": ["Another cut of this face gives 2.1 J/m²."]}, "run_times": {"this_property": ["The learned potential PET-OMat, first guess at the structure, which DFT may not use (5 atoms): 9 s on 4 vCPUs (AMD EPYC).", "The learned potential PET-OMat, screening and relaxations of candidate slabs, 3 runs (at most 96 atoms): from 39 s (1 face) to 3.5 min (7 faces) on 16 vCPUs (AMD EPYC), summing to 4.8 min.", "r²SCAN relaxation in a fixed cell (15 atoms, 100 k-points, spin-polarised, cell with vacuum, 5 steps): 55 s on 4 vCPUs (AMD EPYC).", "r²SCAN single point, 2 runs (spin-polarised): 66 s (5 atoms, 3,332 k-points) and 74 s (15 atoms, 196 k-points, cell with vacuum) on 4 vCPUs.", "r²SCAN relaxation in a fixed cell, 4 runs (spin-polarised, cell with vacuum): from 74 s (25 atoms, 49 k-points, 6 steps) to 3.5 min (20 atoms, 70 k-points, 10 steps) on 16 vCPUs (Intel Xeon), summing to 9.0 min.", "r²SCAN single point, 5 runs (spin-polarised): from 23 s (25 atoms, 100 k-points, cell with vacuum) to 5.2 min (50 atoms, 60 k-points, cell with vacuum) on 16 vCPUs, summing to 11 min.", "r²SCAN single point, 2 runs (5 atoms, spin-polarised): 1.8 min (2,900 k-points) and 2.1 min (3,360 k-points) on 4 vCPUs (Intel Xeon).", "Together these used 7.2 vCPU-hours.", "These runs were for 5 cuts of its faces together."]}}